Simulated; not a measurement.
{"formula": "La3MoO6", "space_group": "R-3", "property": "magnetic ordering temperature, exchange couplings and magnons", "method": {"name": "r²SCAN+U (U = 2.7 eV on Mo) fit to collinear orders' energies, with a classical Monte Carlo", "program": "The DFT code and UppASD 6.0.2", "known_error": "On oxides and fluorides with a U it was mostly too low, and came within a quarter of the measured ordering temperature for 7 of 9 in our first test but only 1 of 11 in a second, where it gave 0.1 to 2 times the measured one, and it was far too high for a ferromagnetic iodide."}, "notes": ["These values belong to the calculated collinear order, which may well not be the real one, and another order would have others.", "The couplings are from the energies of collinear orders, with the relaxed crystal held. 10 runs were made, in cells of up to 40 atoms. The k-meshes have 16 to 32 points.", "The model leaves out anisotropy, which can hold a collinear order against a small gain.", "The Curie–Weiss temperature is much rougher than an ordering temperature, and can have the wrong sign where couplings compete.", "A coupling's neighbours are the number of such pairs that an atom of its first site has, on average.", "With the same couplings, quantum spins S would have mean-field and Curie–Weiss temperatures (S + 1)/S times as large as these classical ones.", "With a U the couplings and magnons may still be too strong. Classical spins order too low, which can hide that in the temperature.", "An element's sites are numbered as they come in the structure.", "The remaining notes are on the crystal's structure and ground state.", "The gap in r²SCAN+U may be too narrow, but a U on Mo or W can also open a gap in a crystal that is really a metal.", "r²SCAN+U can choose the wrong magnetic order, or give one to a crystal that really has none."], "caution": "The crystal's structure or ground state is in some doubt; see the notes after the results.", "values": {"neel_temperature_K": null, "mean_field_temperature_K": null, "curie_weiss_temperature_K": -4.3, "model_keeps_the_order": false, "magnon_bandwidth_meV": null, "mean_spins_with_what_they_induce_μB": {"Mo1": 3.0, "Mo2": 3.0}, "chief_couplings": [{"pair": "Mo1–Mo2", "distance_Å": 5.61, "neighbours": 2, "spins": "parallel", "J_meV": 0.1}, {"pair": "Mo1–Mo2", "distance_Å": 6.12, "neighbours": 6, "spins": "67% opposed", "J_meV": -0.13}, {"pair": "Mo1–Mo1", "distance_Å": 6.93, "neighbours": 6, "spins": "67% opposed", "J_meV": -0.19}, {"pair": "Mo2–Mo2", "distance_Å": 6.93, "neighbours": 6, "spins": "67% opposed", "J_meV": 0.01}]}, "structure": {"cell": {"a": 10.097, "c": 11.227}, "sites": [["La", "18f", 0.0416, 0.2667, 0.2002], ["Mo", "3a", 0, 0, 0], ["Mo", "3b", 0, 0, 0.5], ["O", "18f", 0.0279, 0.185, 0.888], ["O", "18f", 0.0324, 0.2049, 0.4051]], "relaxed_in": "r²SCAN+U (U = 2.7 eV on Mo)", "starting_structure": "a calculated one from the Alexandria database"}, "ground_state": {"method": "r²SCAN+U", "program": "dft", "energy_above_hull_meV_per_atom": 45, "magnetic_order": "antiferromagnetic", "kind_of_order_is_decided_in_this_method": false}, "notes_on_the_results": {"notes": ["They are fitted to E = −Σ J e·e over pairs of unit vectors, so a positive J favours parallel spins. There are 4 couplings, out to 6.9 Å, which take in those of longer bonds. The fit misses the energies by 0.00 meV per spin, where those energies span 0.87 meV per spin.", "All of one atom's couplings add up to: Mo1 +0.84, Mo2 +0.42 meV. In such a sum each counts as positive where it favours this order. In the model, parallel spins lie 0.87 meV per spin above this order, with the structure held.", "Cooled in UppASD, the model ends in a spiral or canted state, 0.11 meV per spin below this order. That gain is 26.0% of the cooled state's energy. In that state the Mo1–Mo2 pairs at 6.12 Å that are parallel in this order have a mean cosine of −0.55, and the Mo1–Mo1 pairs at 6.93 Å that are parallel in this order have a mean cosine of −0.81.", "In a classical Monte Carlo (UppASD) the cooled state orders at 2.3 K, against 4.5 K in mean field. Since that state isn't the collinear order that was calculated, neither of its temperatures is given as a value.", "The remaining notes are on the crystal's structure and ground state.", "The magnetic order is undecided, since the lowest states are too close to rank with confidence."]}, "run_times": {"this_property": ["r²SCAN+U single point, 8 runs (40 atoms, spin-polarised): from 21 s (16 k-points) to 68 s (18 k-points) on 16 vCPUs (AMD EPYC), summing to 5.4 min.", "r²SCAN+U single point, 2 runs (20 atoms, 32 k-points, spin-polarised): 23 s each on 4 vCPUs (AMD EPYC).", "UppASD, classical Heisenberg Monte Carlo temperature scan with the model's ground state (4 spins and 28 couplings per cell, supercells of some thousands of spins): 22 s on 16 vCPUs (AMD EPYC).", "Together these used 95 vCPU-minutes."]}}